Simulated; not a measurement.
{"formula": "C18H16Br2N4", "space_group": "P2_1/c", "property": "electric field gradients and quadrupole couplings", "method": {"name": "r²SCAN+rVV10", "program": "dft", "known_error": "In our tests on 74 crystals, 83 quadrupole couplings of various elements lay typically 10% from the measured ones, and within 25% four times in five, though small ones can be far off."}, "notes": ["The gradients are for atoms at rest. Vzz is the tensor's principal value of largest size. A coupling is the size of eQVzz/h, for the isotope's tabulated quadrupole moment Q (Stone, IAEA, INDC(NDS)-0833, 2021). A site's number counts its element's sites in the structure's order.", "Our tests had no ²H, and no ¹⁴N in a molecule. Where water or a CH₃, NH₃ or NH₄ group turns, a measured coupling is an average, and can be far smaller."], "caution": "The crystal's structure or ground state is in some doubt; see the notes after the results.", "structure": {"cell": {"a": 6.851, "b": 3.9, "c": 31.232, "beta": 99.48}, "sites": [["C", "4e", 0.0315, 0.0416, 0.3028], ["C", "4e", 0.0607, 0.2561, 0.8892], ["C", "4e", 0.1065, 0.5627, 0.1307], ["C", "4e", 0.1185, 0.4609, 0.174], ["C", "4e", 0.1946, 0.2772, 0.8235], ["C", "4e", 0.2126, 0.1769, 0.8667], ["C", "4e", 0.2451, 0.7368, 0.9839], ["C", "4e", 0.2658, 0.4783, 0.1073], ["C", "4e", 0.4152, 0.5523, 0.0101], ["H", "4e", 0.0228, -0.0373, 0.2694], ["H", "4e", 0.0682, 0.176, 0.9226], ["H", "4e", 0.1162, 0.5678, 0.9768], ["H", "4e", 0.2003, 0.549, 0.5025], ["H", "4e", 0.2461, 0.1827, 0.6897], ["H", "4e", 0.2856, 0.6783, 0.4535], ["H", "4e", 0.3408, 0.4645, 0.3825], ["H", "4e", 0.3915, 0.1683, 0.6243], ["N", "4e", 0.2603, 0.573, 0.0676], ["N", "4e", 0.4242, 0.0286, 0.5508], ["Br", "4e", 0.3951, 0.1524, 0.7911]], "relaxed_in": "r²SCAN+rVV10", "starting_structure": "a measured one from the Crystallography Open Database"}, "values": {"sites": {"C1": {"Vzz_1e21_V_per_m2": 2.42, "asymmetry": 0.27}, "C2": {"Vzz_1e21_V_per_m2": 3.31, "asymmetry": 0.09}, "C3": {"Vzz_1e21_V_per_m2": 2.56, "asymmetry": 0.29}, "C4": {"Vzz_1e21_V_per_m2": 3.17, "asymmetry": 0.04}, "C5": {"Vzz_1e21_V_per_m2": -3.61, "asymmetry": 0.58}, "C6": {"Vzz_1e21_V_per_m2": 2.65, "asymmetry": 0.3}, "C7": {"Vzz_1e21_V_per_m2": 1.03, "asymmetry": 0.75}, "C8": {"Vzz_1e21_V_per_m2": 3.55, "asymmetry": 0.2}, "C9": {"Vzz_1e21_V_per_m2": 3.44, "asymmetry": 0.12}, "H1": {"Vzz_1e21_V_per_m2": 2.89, "asymmetry": 0.07, "isotope": "2H", "quadrupole_coupling_size_MHz": 0.2, "highest_NQR_line_MHz": 0.153}, "H2": {"Vzz_1e21_V_per_m2": 2.88, "asymmetry": 0.04, "isotope": "2H", "quadrupole_coupling_size_MHz": 0.199, "highest_NQR_line_MHz": 0.151}, "H3": {"Vzz_1e21_V_per_m2": 2.74, "asymmetry": 0.02, "isotope": "2H", "quadrupole_coupling_size_MHz": 0.189, "highest_NQR_line_MHz": 0.143}, "H4": {"Vzz_1e21_V_per_m2": 2.82, "asymmetry": 0.03, "isotope": "2H", "quadrupole_coupling_size_MHz": 0.195, "highest_NQR_line_MHz": 0.148}, "H5": {"Vzz_1e21_V_per_m2": 2.85, "asymmetry": 0.07, "isotope": "2H", "quadrupole_coupling_size_MHz": 0.197, "highest_NQR_line_MHz": 0.151}, "H6": {"Vzz_1e21_V_per_m2": 2.84, "asymmetry": 0.03, "isotope": "2H", "quadrupole_coupling_size_MHz": 0.197, "highest_NQR_line_MHz": 0.149}, "H7": {"Vzz_1e21_V_per_m2": 2.84, "asymmetry": 0.08, "isotope": "2H", "quadrupole_coupling_size_MHz": 0.196, "highest_NQR_line_MHz": 0.151}, "H8": {"Vzz_1e21_V_per_m2": 2.67, "asymmetry": 0.05, "isotope": "2H", "quadrupole_coupling_size_MHz": 0.185, "highest_NQR_line_MHz": 0.141}, "N1": {"Vzz_1e21_V_per_m2": -10.4, "asymmetry": 0.05, "isotope": "14N", "quadrupole_coupling_size_MHz": 5.12, "highest_NQR_line_MHz": 3.9}, "N2": {"Vzz_1e21_V_per_m2": -10.0, "asymmetry": 0.11, "isotope": "14N", "quadrupole_coupling_size_MHz": 4.94, "highest_NQR_line_MHz": 3.85}, "Br": {"Vzz_1e21_V_per_m2": 72.1, "asymmetry": 0.08, "Vzz_axis": "towards a neighbouring C", "isotope": "79Br", "quadrupole_coupling_size_MHz": 538, "highest_NQR_line_MHz": 269}}}, "ground_state": {"method": "r²SCAN+rVV10", "program": "dft", "energy_above_hull_meV_per_atom": 326, "magnetic_order": "none"}, "notes_on_the_results": {"notes": ["Among the atoms of Br, Vzz lies along 2 different directions.", "By Löwdin's projections, Br's p orbital along the axis of Vzz holds 1.21 electrons, and the two across it 1.94 each on average. These counts move charge from anions to cations, so they compare only between sites with like neighbours, and to about 0.03 electron. In our tests such counts followed large changes of a gradient, but not always those of about 10%.", "The remaining notes are on the crystal's structure and ground state.", "Its volume ends 7% smaller than in the measured structure from which it began. The calculation leaves out thermal and zero-point expansion.", "In our tests on crystals of molecules, so narrow a gap in r²SCAN+rVV10 was typically 25 to 40% narrower than HSE06's, which may itself be too narrow."]}, "run_times": {"this_property": ["r²SCAN+rVV10 single point with electric field gradients (80 atoms, 48 k-points): 16 s on 16 vCPUs (AMD EPYC).", "r²SCAN+rVV10 single point (80 atoms, 48 k-points): 26 s on 16 vCPUs (AMD EPYC).", "Together these used 11 vCPU-minutes."]}}